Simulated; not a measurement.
{"formula": "Ba2Ta5O9", "space_group": "P4/mmm", "property": "plasma frequency and Fermi velocity", "method": {"name": "r²SCAN", "program": "The DFT code and BoltzTraP2 26.3.1", "known_error": "In our tests on 28 metals, its plasma frequencies missed the measured ones by 13% in the median and were mostly too high, most of all in the magnets Fe and FeSn, at 1.7 and 2.6 times the measured."}, "notes": ["BoltzTraP2 interpolated the bands from 243 irreducible k-points. The sums over the Fermi surface are at 300 K, without spin–orbit coupling. The plasma frequency is Drude's, unscreened. All electrons are taken to have one mean free path λ, which isn't calculated. Correlations that make electrons heavier are left out."], "values": {"plasma_frequency_eV": 3.18, "rms_fermi_velocity_1e5_m_per_s": 6.34, "resistivity_times_mean_free_path_1e-16_ohm_m2": 31.3, "lowest_plasma_frequency_eV": 0.99, "highest_plasma_frequency_eV": 3.83, "resistivity_times_mean_free_path_along_best_axis_1e-16_ohm_m2": 21.6, "resistivity_times_mean_free_path_along_worst_axis_1e-16_ohm_m2": 279}, "structure": {"cell": {"a": 4.171, "c": 12.205}, "sites": [["Ba", "2g", 0, 0, 0.169], ["Ta", "1c", 0.5, 0.5, 0], ["Ta", "2e", 0, 0.5, 0.5], ["Ta", "2h", 0.5, 0.5, 0.3385], ["O", "1b", 0, 0, 0.5], ["O", "2f", 0, 0.5, 0], ["O", "2h", 0.5, 0.5, 0.1612], ["O", "4i", 0, 0.5, 0.3259]], "relaxed_in": "r²SCAN", "starting_structure": "a calculated one from the Open Quantum Materials Database"}, "ground_state": {"method": "r²SCAN", "program": "dft", "energy_above_hull_meV_per_atom": 15, "magnetic_order": "none"}, "notes_on_the_results": {"notes": ["The plasma frequency is 3.83 eV in the ab plane and 0.99 along c, with a root mean square of 3.18.", "The resistivity times λ is 21.6 × 10⁻¹⁶ Ω m² in the ab plane and 279 along c, with a harmonic mean of 31.3."]}, "run_times": {"this_property": ["r²SCAN single point with band energies, 5 runs (16 atoms, 196 k-points): from 7 s (bands at 50 k-points) to 22 s (bands at 320 k-points) on 16 vCPUs (AMD EPYC), summing to 70 s.", "BoltzTraP2, band interpolation and Boltzmann transport, 3 runs (16 atoms, 5 bands): from 4 s (50 irreducible k-points) to 4 s (243 irreducible k-points) on 4 vCPUs (Intel Xeon), summing to 12 s.", "Together these used 19 vCPU-minutes."]}}